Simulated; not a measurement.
{"formula": "Lu2SiO5", "space_group": "C2/c", "property": "point defect", "of": {"defect": "Mg on Lu's site", "site": ["Lu", "8f", 0.1408, 0.1225, 0.8371]}, "method": {"name": "r²SCAN supercell at one k-point, searched from several starting structures in PBEsol, corrected for its size, and set against HSE06's band edges", "program": "VASP 6.6.1, with our DFT code for the band edges and the permittivity, and pydefect 0.10.1 for the correction", "known_error": "Twenty-four acceptors' levels were 0.26 eV from measured ones on average, and mostly too deep; formation energies were 0.5 eV off for Schottky and Frenkel pairs, nearly all in halides, and a like calculation of neutral oxygen vacancies was 0.8 eV off."}, "notes": ["Charges from +1 to −1 were calculated, in a supercell of 96 atoms whose images lie 10.2 Å apart. There, at one mean-value k-point, away from Γ, VASP relaxed eleven defect structures with PBEsol, and then, with r²SCAN, the best at each charge that the defect held. A relaxation stops, often at its first step in the second functional, once it is predicted to gain under 4 meV more in the first or 8 meV in the second, and that gain is counted. One that runs out of steps may have up to 50 meV left. The size correction (after Kumagai and Oba) uses a static permittivity of 9.4 to 12.2 by axis. Of two sites it is on the one that is lowest at a charge of −1, by 0.32 eV in PBEsol. Its other charges were started only there, and on another site its levels may differ.", "Only the nearest neighbours are listed, so longer bonds may be left out.", "The remaining notes are on the crystal's structure and ground state.", "The gap in r²SCAN is typically 20 to 30% too narrow, by our tests."], "caution": "Some of these results are doubtful; see the notes after them.", "values": {"stable_charges": null, "transition_levels": null, "formation_energy_with_fermi_level_at_valence_band_top_eV": null, "formation_energy_with_fermi_level_in_mid_gap_eV": null}, "structure": {"cell": {"a": 14.256, "b": 6.641, "c": 10.225, "beta": 122.16}, "sites": [["Lu", "8f", 0.0371, 0.2438, 0.4675], ["Lu", "8f", 0.1408, 0.1225, 0.8371], ["Si", "8f", 0.1823, 0.4076, 0.3067], ["O", "8f", 0.0177, 0.0969, 0.8976], ["O", "8f", 0.0889, 0.4918, 0.1367], ["O", "8f", 0.1203, 0.2108, 0.325], ["O", "8f", 0.2018, 0.1502, 0.6769], ["O", "8f", 0.202, 0.4281, 0.9367]], "relaxed_in": "r²SCAN", "starting_structure": "a measured one from the Crystallography Open Database"}, "ground_state": {"method": "r²SCAN", "program": "our DFT code", "energy_above_hull_meV_per_atom": 0, "magnetic_order": "none"}, "notes_on_the_results": {"notes": ["The band edges are HSE06's, by our DFT code, 6.3 eV apart. Aligned by the mean electrostatic potential, HSE06's valence-band top lies 0.91 eV below r²SCAN's, and its conduction-band bottom 0.32 eV above r²SCAN's, whose gap is 5.02 eV with the supercell's settings. Unless it is said below, a deep level stays put while those edges move, so its depth changes by that edge's shift.", "The defect's levels aren't settled, since r²SCAN puts Lu's 4f levels so high that they make much of the valence-band top, and would take a hole that belongs elsewhere.", "What follows is what came out all the same, and none of it is settled. As the Fermi level rises through the gap, the defect's charge goes from 0 to −1. (0/−1) lies 1.41 eV above the valence-band top and 4.85 eV below the conduction-band bottom: its hole traps itself on a single O (one with 3 Lu and 1 Mg neighbours). That comes from the closed shell's own orbital, counted from the band edge, which avoids the self-interaction that spreads such a carrier. This level moves with that edge, so HSE06's shift is no part of its depth.", "At a charge of −1, it has 6 O at 2.10 to 2.29 Å, where Lu had 6 O at 2.16 to 2.26 Å. At a charge of 0 the defect has the trapped hole. 57% of its orbital is on one O, with 25% in all on two more O nearby. The first O's bond to Mg, of 2.10 Å, lengthens by 0.25 Å, and its 3 bonds to Lu, of 2.14 to 2.27 Å, lengthen by between 0.06 and 0.10 Å.", "Formation energy, not settled: −0.05 eV with the Fermi level in mid-gap (1.67 eV at the valence-band top and −3.18 eV at the conduction-band bottom), under the conditions of growth that favour the defect most, with chemical potentials, counted from the elements at 0 K, of −4.85 eV for Mg and −8.00 eV for Lu, in equilibrium with O₂ gas at 1000 K and 1 bar and solid Mg₂SiO₄ from the Materials Project. Where the energy is below zero, the defect would form until it had moved the Fermi level.", "At a charge of 0 the defect can capture an electron from the conduction-band bottom, which frees 4.85 eV. Its luminescence isn't settled, since its levels aren't, so these numbers are only for information. The atoms then move, by 4.0 amu^½ Å in mass-weighted distance, and give 1.35 eV to phonons, so the emission peaks at 3.49 eV. Of that relaxation, 0.35 eV is the correction for the cell's size, mostly for the ions' polarisation beyond it. The motion and its forces are only those within the cell. By the forces that set off that motion, the phonons' mean energy is 51 meV, and so the Huang–Rhys factor is 27. That makes the band 0.62 eV wide at half its height in the cold, and 0.71 eV at 300 K. The two states' parabolas cross 2.2 eV up, which is the classical barrier to capture without light. Any error in HSE06's gap passes into these energies.", "The remaining notes are on the crystal's structure and ground state.", "An estimate puts this formula's other structure higher. It rests on a stored DFT result in our DFT code's r²SCAN."]}, "run_times": {"this_property": ["Our DFT code, r²SCAN single point (32 atoms, 30 k-points): 24 s on 4 vCPUs (AMD EPYC).", "Our DFT code, HSE06 single point (32 atoms, 16 k-points): 1.9 min on 16 vCPUs (AMD EPYC).", "Our DFT code, r²SCAN single point with band energies (32 atoms, 60 k-points, bands at 4 k-points): 16 s on 16 vCPUs (AMD EPYC).", "Our DFT code, r²SCAN DFPT Γ-point phonons, permittivity and Born charges with their ground state (32 atoms, 30 k-points, further k-points of its own for the field's response): 1.9 min on 16 vCPUs (AMD EPYC).", "pydefect, finite-size charge corrections, 18 runs: 2 to 5 s each on 4 vCPUs, summing to 55 s.", "Its runs, timed or not, include those on the perfect crystal, and any on an element, but not those behind its hull of competing phases."]}}